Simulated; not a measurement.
{"material": "amorphous Ta₀.₇Ca₀.₃O₁.₂₅N₀.₅₃ on monolayer MoS₂", "family": "amorphous insulators on monolayer channels", "design": {"channel": "MoS2", "host": "Ta", "guest": "Ca", "share": 0.3, "nitrogen": 0.3}, "what": "one cell of amorphous Ta₀.₇Ca₀.₃O₁.₂₅N₀.₅₃", "formula": "Ca11Ta26N20O46", "method": "Quenched from the melt with the learned potential PET-MAD, which also gave the vibrations, and relaxed with its cell in r²SCAN (our DFT code). The gap with vibrations is from one snapshot, so its difference from the gap at rest is noisy. A gap is at Γ. It passes over one filled level for every 20 anions, and up to as many empty ones that are spread over fewer than ten atoms. The optical permittivity is from r²SCAN in VASP.", "check_against_measurements": {"summary": "This method failed its check, against 20 barriers for holes by photoemission on MoS₂ and WS₂ of one or more layers. A change of insulator was 1.31 eV off (root mean square), where 0.5 was allowed and predicting no change gives 1.28. The values were 1.0 eV off, and the worst, one each of TiO₂ and ZnO, 2.5 eV. Three changes of channel on silica were 0.95 eV off, against 0.57. Six conduction edges by internal photoemission were from 0.4 eV too low to 1.4 eV too high. These figures are from before hydrogen was tethered to the anions in the melt. The channel's gap, which the barrier for electrons subtracts, is unchecked, as are the density, the permittivity and the bonds.", "properties": {}}, "caveats": ["By our own rule, a cell is partly crystallised if its cations' strongest Bragg peak is over half a perfect crystal's. Glassy ones have 0.15 to 0.4 of it, and some lie between.", "The hybrid's gaps of these glasses can miss those of real films by about 2 eV either way. Silica's is 9.9 eV against a measured 8.9 (Afanas'ev and Stesmans, 2000)."], "quench_ps": 14.7, "partly_crystallised": false, "density_g_cm3": 6.7, "optical_permittivity_zz": 4.257, "gap_ev": {"r2scan": 2.814, "hse06": 3.629, "dielectric_dependent_pbe0": 4.262, "dielectric_dependent_pbe0_with_vibrations": 4.21}, "cations": {"Ca": {"anions_around": 6.091, "median_bond_angstrom": 2.417}, "Ta": {"anions_around": 5.269, "median_bond_angstrom": 1.98}}, "largest_force_left_ev_angstrom": 0.05, "structure_from_learned_potential": {"lattice_angstrom": [[11.486, 0.0, 0.0], [0.0, 11.486, 0.0], [0.0, 0.0, 11.486]], "sites_fractional": [["N", 0.2369, 0.7633, 0.0423], ["N", 0.427, 0.5733, 0.1492], ["O", 0.4968, 0.7709, 0.6673], ["Ta", 0.0044, 0.0985, 0.849], ["N", 0.7509, 0.7728, 0.9208], ["N", 0.5112, 0.814, 0.1898], ["Ca", 0.1316, 0.7341, 0.247], ["O", 0.447, 0.7748, 0.4291], ["O", 0.031, 0.2789, 0.5744], ["Ta", 0.7746, 0.5533, 0.6101], ["O", 0.3647, 0.5746, 0.5342], ["N", 0.0246, 0.2618, 0.8391], ["O", 0.5932, 0.2847, 0.8567], ["Ca", 0.5474, 0.6493, 0.8179], ["O", 0.7099, 0.0972, 0.551], ["Ca", 0.4223, 0.3577, 0.9208], ["O", 0.9337, 0.6536, 0.3108], ["Ca", 0.8324, 0.2609, 0.5934], ["O", 0.0239, 0.8788, 0.5938], ["Ca", 0.6502, 0.8995, 0.5518], ["Ta", 0.5891, 0.1512, 0.4546], ["Ta", 0.1375, 0.2541, 0.6875], ["Ta", 0.5783, 0.4876, 0.1394], ["N", 0.6656, 0.1212, 0.0617], ["N", 0.5149, 0.0021, 0.4288], ["Ta", 0.1008, 0.74, 0.6537], ["O", 0.88, 0.4558, 0.5418], ["N", 0.9818, 0.7186, 0.0102], ["O", 0.4694, 0.2403, 0.5147], ["O", 0.2409, 0.3648, 0.5663], ["Ta", 0.1554, 0.9943, 0.5797], ["O", 0.1764, 0.5485, 0.2634], ["Ta", 0.2923, 0.488, 0.666], ["N", 0.8926, 0.3671, 0.3026], ["Ta", 0.7784, 0.92, 0.8363], ["N", 0.6068, 0.4762, 0.3045], ["N", 0.129, 0.5348, 0.9486], ["Ta", 0.1223, 0.3702, 0.9426], ["Ca", 0.8897, 0.5271, 0.1483], ["O", 0.7989, 0.288, 0.9287], ["Ca", 0.2888, 0.2223, 0.4366], ["Ta", 0.7237, 0.4192, 0.8692], ["Ta", 0.0995, 0.0112, 0.2711], ["Ta", 0.6866, 0.1602, 0.9064], ["O", 0.2428, 0.2447, 0.8685], ["Ta", 0.219, 0.6592, 0.8955], ["N", 0.2453, 0.3318, 0.0662], ["O", 0.0704, 0.9052, 0.1436], ["Ta", 0.9047, 0.7721, 0.4187], ["Ta", 0.2557, 0.4128, 0.2259], ["Ta", 0.0752, 0.8536, 0.9876], ["Ta", 0.2567, 0.1582, 0.02], ["O", 0.0249, 0.8761, 0.3571], ["O", 0.4419, 0.0579, 0.2227], ["O", 0.6907, 0.3215, 0.4691], ["O", 0.8307, 0.0958, 0.8259], ["O", 0.7842, 0.8729, 0.6905], ["N", 0.061, 0.0772, 0.7025], ["O", 0.5978, 0.4971, 0.9506], ["O", 0.6365, 0.5746, 0.5316], ["N", 0.7626, 0.8375, 0.3818], ["N", 0.9662, 0.108, 0.2552], ["N", 0.6396, 0.1924, 0.2888], ["O", 0.157, 0.0569, 0.4276], ["O", 0.3752, 0.6181, 0.9237], ["O", 0.269, 0.8919, 0.2947], ["Ta", 0.658, 0.7879, 0.0796], ["N", 0.2476, 0.8539, 0.5961], ["O", 0.0903, 0.6481, 0.5251], ["Ta", 0.4307, 0.9145, 0.3062], ["O", 0.9421, 0.9309, 0.9041], ["O", 0.7427, 0.5916, 0.7761], ["O", 0.8483, 0.6893, 0.5566], ["O", 0.1328, 0.043, 0.9524], ["O", 0.7553, 0.9019, 0.1212], ["O", 0.8512, 0.5123, 0.9484], ["O", 0.6371, 0.0039, 0.8493], ["O", 0.6923, 0.6415, 0.1459], ["O", 0.9758, 0.6738, 0.7541], ["O", 0.0085, 0.3449, 0.0735], ["O", 0.2014, 0.1038, 0.173], ["Ca", 0.6191, 0.6796, 0.3505], ["Ta", 0.529, 0.1709, 0.137], ["O", 0.5239, 0.7707, 0.9717], ["N", 0.1412, 0.3161, 0.305], ["O", 0.7394, 0.3918, 0.709], ["N", 0.4146, 0.1412, 0.0097], ["Ta", 0.3997, 0.7174, 0.0761], ["O", 0.7306, 0.4011, 0.136], ["Ta", 0.0022, 0.2719, 0.2259], ["Ca", 0.0447, 0.4642, 0.438], ["Ta", 0.7195, 0.3465, 0.3061], ["Ca", 0.7785, 0.0178, 0.2663], ["N", 0.2452, 0.6478, 0.7165], ["O", 0.1688, 0.4142, 0.7625], ["O", 0.1413, 0.8072, 0.8346], ["O", 0.4271, 0.4555, 0.7414], ["Ca", 0.5055, 0.4296, 0.4765], ["O", 0.3714, 0.3721, 0.3275], ["O", 0.5049, 0.3372, 0.1123], ["Ta", 0.8802, 0.6632, 0.8884], ["Ta", 0.3742, 0.7404, 0.5724], ["O", 0.2468, 0.135, 0.62]]}, "structure_after_r2scan": {"lattice_angstrom": [[11.313, -0.348, 0.109], [-0.348, 11.638, 0.149], [0.109, 0.149, 11.612]], "sites_fractional": [["N", 0.2278, 0.7517, 0.0495], ["N", 0.4129, 0.5507, 0.1435], ["O", 0.5049, 0.7749, 0.664], ["Ta", 0.0087, 0.0916, 0.857], ["N", 0.7371, 0.7662, 0.9205], ["N", 0.4967, 0.7931, 0.1918], ["Ca", 0.1383, 0.7386, 0.2593], ["O", 0.4367, 0.7723, 0.4304], ["O", 0.0435, 0.2861, 0.5892], ["Ta", 0.7713, 0.5539, 0.6027], ["O", 0.3683, 0.5775, 0.5422], ["N", 0.0342, 0.2529, 0.8506], ["O", 0.5887, 0.2862, 0.8506], ["Ca", 0.5476, 0.6555, 0.8229], ["O", 0.7129, 0.1009, 0.5481], ["Ca", 0.4268, 0.3626, 0.9282], ["O", 0.9376, 0.6421, 0.3052], ["Ca", 0.8367, 0.2735, 0.582], ["O", 0.0307, 0.8839, 0.6073], ["Ca", 0.664, 0.8972, 0.5491], ["Ta", 0.5925, 0.1448, 0.4476], ["Ta", 0.1499, 0.2531, 0.6979], ["Ta", 0.5829, 0.4848, 0.1429], ["N", 0.6777, 0.1396, 0.0538], ["N", 0.5379, 0.989, 0.4135], ["Ta", 0.1002, 0.7431, 0.6484], ["O", 0.8817, 0.4692, 0.5312], ["N", 0.9693, 0.7163, 0.0099], ["O", 0.4606, 0.2191, 0.4912], ["O", 0.2748, 0.3591, 0.5911], ["Ta", 0.1653, 0.9979, 0.588], ["O", 0.1791, 0.5537, 0.2579], ["Ta", 0.3023, 0.4943, 0.6788], ["N", 0.8941, 0.3586, 0.3048], ["Ta", 0.77, 0.9226, 0.8476], ["N", 0.6029, 0.4703, 0.3041], ["N", 0.1113, 0.5307, 0.9538], ["Ta", 0.1255, 0.3685, 0.9474], ["Ca", 0.9171, 0.5193, 0.1246], ["O", 0.8008, 0.2992, 0.8996], ["Ca", 0.2699, 0.2352, 0.4375], ["Ta", 0.7133, 0.4225, 0.8537], ["Ta", 0.1012, 0.0096, 0.2766], ["Ta", 0.6856, 0.1641, 0.8974], ["O", 0.2533, 0.249, 0.8729], ["Ta", 0.204, 0.6605, 0.8966], ["N", 0.247, 0.3333, 0.0686], ["O", 0.0762, 0.9012, 0.1502], ["Ta", 0.8968, 0.7594, 0.405], ["Ta", 0.2695, 0.4297, 0.2198], ["Ta", 0.072, 0.8506, 0.9953], ["Ta", 0.2584, 0.1605, 0.0236], ["O", 0.0214, 0.8707, 0.3627], ["O", 0.4667, 0.0344, 0.2052], ["O", 0.6852, 0.3179, 0.4643], ["O", 0.8337, 0.0943, 0.8387], ["O", 0.7821, 0.8828, 0.7028], ["N", 0.0715, 0.0777, 0.7124], ["O", 0.5957, 0.4937, 0.9494], ["O", 0.636, 0.5702, 0.5223], ["N", 0.7566, 0.8221, 0.3657], ["N", 0.9688, 0.1003, 0.2599], ["N", 0.6436, 0.1921, 0.2829], ["O", 0.1532, 0.0554, 0.4339], ["O", 0.3607, 0.6204, 0.9235], ["O", 0.2693, 0.8973, 0.3034], ["Ta", 0.6458, 0.7866, 0.0782], ["N", 0.2558, 0.8609, 0.6032], ["O", 0.0921, 0.6648, 0.5149], ["Ta", 0.4347, 0.9033, 0.3049], ["O", 0.9386, 0.9276, 0.9149], ["O", 0.7374, 0.5925, 0.7674], ["O", 0.848, 0.7003, 0.5572], ["O", 0.1373, 0.0416, 0.9607], ["O", 0.7371, 0.9156, 0.102], ["O", 0.8406, 0.5158, 0.9413], ["O", 0.6304, 0.0053, 0.8549], ["O", 0.6797, 0.6429, 0.1445], ["O", 0.9784, 0.6731, 0.7564], ["O", 0.0044, 0.3359, 0.0756], ["O", 0.2097, 0.1079, 0.1814], ["Ca", 0.5986, 0.6713, 0.3478], ["Ta", 0.5367, 0.1695, 0.132], ["O", 0.5124, 0.7714, 0.9745], ["N", 0.14, 0.3243, 0.3017], ["O", 0.7309, 0.3986, 0.6922], ["N", 0.4178, 0.1465, 0.0102], ["Ta", 0.3872, 0.7011, 0.0773], ["O", 0.7344, 0.4084, 0.1367], ["Ta", 0.0038, 0.2677, 0.2294], ["Ca", 0.0401, 0.4827, 0.413], ["Ta", 0.7202, 0.3472, 0.3032], ["Ca", 0.7691, 0.0097, 0.26], ["N", 0.2424, 0.6524, 0.7161], ["O", 0.1738, 0.4162, 0.7727], ["O", 0.1433, 0.8118, 0.8456], ["O", 0.4395, 0.4779, 0.7546], ["Ca", 0.5008, 0.4148, 0.4834], ["O", 0.3653, 0.3874, 0.3358], ["O", 0.5051, 0.3324, 0.1202], ["Ta", 0.8688, 0.6664, 0.8844], ["Ta", 0.3729, 0.7427, 0.5816], ["O", 0.2557, 0.1394, 0.6224]]}, "run_times": ["r²SCAN and HSE06 on the channel in our DFT code, 2 runs (3 to 12 atoms): 8 to 30 s each on 16 vCPUs (AMD EPYC, Intel Xeon).", "melt, quench and vibrations of the glass with PET-MAD, 6 runs (103 atoms): 1,207 to 2,504 s each on 4 vCPUs (AMD EPYC, Intel Xeon).", "r²SCAN relaxation of the glass in our DFT code, 6 runs (103 atoms): 112 to 318 s each on 16 vCPUs (AMD EPYC, Intel Xeon).", "levels of the glass in our DFT code, once with HSE06 and twice with dielectric-dependent PBE0, 6 runs (103 atoms): 246 to 1,634 s each on 16 vCPUs (AMD EPYC, Intel Xeon).", "melt and quench of the film with PET-MAD, 16 runs (123 atoms): 855 to 2,671 s each on 4 vCPUs (AMD EPYC, Intel Xeon).", "relaxation of the sheet on the film with PET-MAD and D3, 16 runs (159 atoms): 214 to 642 s each on 4 vCPUs (AMD EPYC, Intel Xeon).", "r²SCAN+rVV10 relaxation of the stack in our DFT code, 16 runs (159 atoms): 57 to 133 s each on 16 vCPUs (AMD EPYC, Intel Xeon)."]}